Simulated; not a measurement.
{"formula": "CaLaCuTeS2", "space_group": "Cmcm", "property": "electric field gradients and quadrupole couplings", "method": {"name": "r²SCAN+rVV10", "program": "dft", "known_error": "In our tests on 74 crystals, 83 quadrupole couplings of various elements lay typically 10% from the measured ones, and within 25% four times in five, though small ones can be far off."}, "notes": ["The gradients are for atoms at rest. Vzz is the tensor's principal value of largest size. A coupling is the size of eQVzz/h, for the isotope's tabulated quadrupole moment Q (Stone, IAEA, INDC(NDS)-0833, 2021).", "Spin–orbit coupling is left out, which can move the gradients at and beside Te. In our tests it moved some heavy elements' by next to nothing, and Bi's in Bi₂Se₃ by over half.", "The remaining notes are on the crystal's structure and ground state.", "r²SCAN+rVV10 puts Cu's and Ag's filled d levels too high, so such a compound's gap is typically 0.6 to 1.1 eV too narrow, and can close."], "structure": {"cell": {"a": 4.044, "b": 13.426, "c": 11.54}, "sites": [["Ca", "4c", 0, 0.2093, 0.25], ["La", "4a", 0, 0, 0], ["Cu", "4c", 0, 0.519, 0.25], ["Te", "4c", 0, 0.8939, 0.25], ["S", "8f", 0, 0.3719, 0.5949]], "relaxed_in": "r²SCAN+rVV10", "starting_structure": "a calculated one from the Open Quantum Materials Database"}, "values": {"sites": {"Ca": {"Vzz_1e21_V_per_m2": -1.84, "asymmetry": 0.17, "isotope": "43Ca", "quadrupole_coupling_size_MHz": 1.82, "highest_NQR_line_MHz": 0.388}, "La": {"Vzz_1e21_V_per_m2": 7.53, "asymmetry": 0.2, "isotope": "139La", "quadrupole_coupling_size_MHz": 37.5, "highest_NQR_line_MHz": 8.01}, "Cu": {"Vzz_1e21_V_per_m2": 2.17, "asymmetry": 0.61, "Vzz_axis": "along a", "isotope": "63Cu", "quadrupole_coupling_size_MHz": 11.6, "highest_NQR_line_MHz": 6.13}, "Te": {"Vzz_1e21_V_per_m2": -12.5, "asymmetry": 0.12}, "S": {"Vzz_1e21_V_per_m2": 4.58, "asymmetry": 0.22, "isotope": "33S", "quadrupole_coupling_size_MHz": 7.68, "highest_NQR_line_MHz": 3.87}}}, "ground_state": {"method": "r²SCAN+rVV10", "program": "dft", "energy_above_hull_meV_per_atom": 125, "magnetic_order": "none"}, "notes_on_the_results": {"notes": ["By Löwdin's projections, Cu's d orbitals hold 9.78 electrons, and dxy + dx²−y² − (dxz + dyz)/2 − dz² is −0.03, with z along the axis of Vzz. These counts move charge from anions to cations, so they compare only between sites with like neighbours, and to about 0.03 electron. A positive imbalance makes Vzz more positive, but uneven p orbitals, which aren't counted, often outweigh it."]}, "run_times": {"this_property": ["r²SCAN+rVV10 single point with electric field gradients (12 atoms, 144 k-points): 32 s on 4 vCPUs (AMD EPYC).", "r²SCAN+rVV10 single point (12 atoms, 144 k-points): 32 s on 4 vCPUs (AMD EPYC).", "Together these used 4.3 vCPU-minutes."]}}